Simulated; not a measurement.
{"formula": "C15H16N2OS", "space_group": "P2_1", "property": "relaxed structure and formation energy", "method": {"name": "r²SCAN+rVV10", "program": "dft", "known_error": "On molecular and organic crystals with hydrogen in our tests, none with a Hubbard U, it put 14 formation energies 0.1 eV per atom below their measured enthalpies, and made volumes 5% too small, on average. Its competing phases and elements may have used any of our builds. Put on one zero, their energies agreed within 0.13 meV per atom in nine of ten, but about one magnetic run in fifty ended in another state."}, "notes": ["DFT took every step of the relaxation. No distortion of lower symmetry was looked for, except any that an order of spins or orbitals brings, so the crystal may be unstable against one.", "The hull is built from a list of measured and predicted phases of these elements, in the same method. Most of those were relaxed by a learned potential and then loosely by DFT, which in a few left the potential's cell as it was.", "The formation energy leaves out zero-point energy, which matters with so much hydrogen.", "The cohesive energy is relative to free atoms, and not to free molecules.", "An organic compound can lie far above the hull and still keep, since its bonds change only over high barriers.", "The groups are judged by their atoms' distances, and leave out bonds to metals.", "A label such as C1 counts that element's sites, in the structure's order.", "The formation energy is relative to graphite, H₂ molecules, O₂ molecules, N₂ molecules and orthorhombic S₈.", "Our list of phases has no other structure of this formula, so none was compared.", "In a crystal of molecules, the gap in r²SCAN+rVV10 was typically 35 to 45% narrower than by G₀W₀ in our tests."], "values": {"formation_energy_eV_per_atom": -0.049, "energy_above_hull_meV_per_atom": 216, "cohesive_energy_eV_per_atom": 4.86, "band_gap_eV": 3.38, "gap_is_direct": true, "least_direct_gap_eV": 3.38, "density_g_per_cm3": 1.4, "volume_Å3_per_atom": 9.24, "magnetic_order": "none", "covalent_groups_of_non_metals_per_formula_unit": {"C15H16N2OS": 1}, "dimensions_of_bonding": 0, "is_polar": true, "nearest_neighbours_Å": {"C–H": 1.08, "C–O": 1.2, "C–N": 1.27, "C–C": 1.35, "C–S": 1.8}, "neighbours": {"C1, C2, C5, C7 and C8": "1 H at 1.08 Å and 2 C at 1.39 to 1.40 Å (C–C–C 119 to 121°)", "C3 and C11": "3 C at 1.35 to 1.51 Å", "C4 and C12": "3 H at 1.09 to 1.10 Å and 1 C at 1.49 to 1.50 Å", "C6": "1 H at 1.09 Å, 1 N at 1.47 Å, 1 C at 1.54 Å (N–C–C 89°) and 1 S at 1.83 Å", "C9": "2 H at 1.09 Å (110° apart) and 2 C at 1.52 and 1.54 Å (C–C–C 85°)", "C10": "2 H at 1.10 Å (106° apart), 1 N at 1.44 Å and 1 C at 1.51 Å (N–C–C 112°)", "C13": "1 O at 1.20 Å, 1 N at 1.41 Å and 1 C at 1.52 Å", "C14": "1 N at 1.27 Å, 1 C at 1.48 Å (N–C–C 125°) and 1 S at 1.80 Å", "C15": "2 C at 1.35 and 1.48 Å and 1 N at 1.41 Å", "H1, H2, H3, H4, H5, H6, H7, H8, H9, H10, H11, H12, H13, H14, H15 and H16": "1 C at 1.08 to 1.10 Å", "O": "1 C at 1.20 Å", "N1": "2 C at 1.27 and 1.44 Å (120° apart)", "N2": "3 C (2 at 1.41 and 1 at 1.47 Å)", "S": "2 C at 1.80 and 1.83 Å (93° apart)"}, "lowest_mixture_of_other_formulas": [{"formula": "C", "share_of_atoms": 0.386}, {"formula": "(NH4)2S", "space_group": "Fm-3m", "share_of_atoms": 0.314, "formation_energy_eV_per_atom": -0.377, "structure_is_from": "OQMD"}, {"formula": "CH4", "space_group": "I-43m", "share_of_atoms": 0.214, "formation_energy_eV_per_atom": -0.258, "structure_is_from": "the Materials Project"}, {"formula": "H2O", "space_group": "R-3", "share_of_atoms": 0.086, "formation_energy_eV_per_atom": -1.067, "structure_is_from": "the Materials Project"}], "energy_above_that_mixture_meV_per_atom": 216}, "structure": {"cell": {"a": 5.2, "b": 10.934, "c": 11.374, "beta": 89.85}, "sites": [["C", "2a", 0.024, 0, 0.3827], ["C", "2a", 0.0612, 0.0729, 0.1496], ["C", "2a", 0.1358, 0.4936, 0.8171], ["C", "2a", 0.117, 0.6908, 0.1893], ["C", "2a", 0.1552, 0.4594, 0.6991], ["C", "2a", 0.1608, 0.8944, 0.7688], ["C", "2a", 0.2242, 0.0764, 0.3479], ["C", "2a", 0.2396, 0.1141, 0.2315], ["C", "2a", 0.1983, 0.8061, 0.6642], ["C", "2a", 0.3176, 0.4402, 0.9064], ["C", "2a", 0.3341, 0.6338, 0.2545], ["C", "2a", 0.379, 0.6841, 0.375], ["C", "2a", 0.4145, 0.8925, 0.6278], ["C", "2a", 0.4716, 0.4803, 0.0965], ["C", "2a", 0.4805, 0.5414, 0.2129], ["H", "2a", -0.0309, 0.9316, 0.7829], ["H", "2a", -0.0034, 0.4722, 0.5263], ["H", "2a", 0.0647, 0.64, 0.1109], ["H", "2a", 0.0765, 0.101, 0.0585], ["H", "2a", 0.0349, 0.803, 0.6044], ["H", "2a", -0.0487, 0.6999, 0.2482], ["H", "2a", 0.168, 0.7842, 0.1632], ["H", "2a", 0.2576, 0.3454, 0.9257], ["H", "2a", 0.2592, 0.7134, 0.6851], ["H", "2a", 0.3355, 0.7818, 0.3769], ["H", "2a", 0.3104, 0.4002, 0.6703], ["H", "2a", 0.3655, 0.1071, 0.4113], ["H", "2a", 0.2516, 0.64, 0.4391], ["H", "2a", 0.3928, 0.1742, 0.2023], ["H", "2a", 0.4238, 0.1699, 0.5956], ["H", "2a", 0.5118, 0.4334, 0.8684], ["O", "2a", 0.4069, 0.3922, 0.4396], ["N", "2a", 0.3212, 0.5098, 0.0139], ["N", "2a", 0.3445, 0.979, 0.7136], ["S", "2a", 0.3049, 0.8542, 0.9099]], "relaxed_in": "r²SCAN+rVV10", "before_relaxation": {"source": "a measured one from the Crystallography Open Database", "space_group": "P2_1", "cell": {"a": 5.295, "b": 11.559, "c": 11.698, "beta": 90.64}, "sites": [["C", "2a", 0.0045, 0, 0.3631], ["C", "2a", 0.0485, 0.0702, 0.141], ["C", "2a", 0.1429, 0.4937, 0.8319], ["C", "2a", 0.1549, 0.694, 0.1875], ["C", "2a", 0.1632, 0.4597, 0.7174], ["C", "2a", 0.1777, 0.8956, 0.7603], ["C", "2a", 0.1924, 0.0758, 0.3342], ["C", "2a", 0.2126, 0.1112, 0.2218], ["C", "2a", 0.2171, 0.8078, 0.6604], ["C", "2a", 0.3182, 0.4423, 0.921], ["C", "2a", 0.3452, 0.6298, 0.2565], ["C", "2a", 0.38, 0.6722, 0.3781], ["C", "2a", 0.4285, 0.8899, 0.6254], ["C", "2a", 0.4684, 0.4801, 0.1071], ["C", "2a", 0.4779, 0.5366, 0.221], ["H", "2a", 0.0055, 0.9262, 0.7646], ["H", "2a", 0.0092, 0.4756, 0.5615], ["H", "2a", 0.0204, 0.6426, 0.1656], ["H", "2a", 0.0656, 0.0941, 0.0656], ["H", "2a", 0.0773, 0.8032, 0.6063], ["H", "2a", 0.088, 0.7564, 0.2321], ["H", "2a", 0.233, 0.7246, 0.1203], ["H", "2a", 0.2667, 0.3634, 0.9365], ["H", "2a", 0.2738, 0.7317, 0.6844], ["H", "2a", 0.274, 0.7384, 0.3903], ["H", "2a", 0.2914, 0.4095, 0.696], ["H", "2a", 0.3049, 0.1031, 0.3896], ["H", "2a", 0.334, 0.6118, 0.4303], ["H", "2a", 0.3383, 0.1631, 0.2013], ["H", "2a", 0.447, 0.1934, 0.6091], ["H", "2a", 0.4882, 0.4401, 0.8911], ["O", "2a", 0.3971, 0.3871, 0.4379], ["N", "2a", 0.3192, 0.5078, 0.0274], ["N", "2a", 0.3564, 0.9742, 0.7057], ["S", "2a", 0.3161, 0.8598, 0.8981]]}}, "measured": ["The calculation began from the structure of COD 2008376 (Danilovski et al., Acta Crystallographica C, 1999, doi:10.1107/S0108270198015108)."], "notes_on_the_results": {"notes": ["Its volume ends 10% smaller than in the measured structure from which it began. The calculation leaves out thermal and zero-point expansion.", "The strongest bonds, judged by their lengths, form separate C₁₅H₁₆ON₂S groups, and the shortest contact between those is H–H at 2.23 Å. Between atoms other than H it is C–O at 3.24 Å.", "No moments survive from a start with parallel spins.", "The band gap is direct, at the zone-boundary point k = (0.5, 0, 0). Here k is in the reciprocal axes of the conventional cell."]}, "run_times": {"relaxation_and_ground_state": ["The learned potential PET-MAD, first guess at the structure, which DFT may not use (70 atoms): 67 s on 4 vCPUs (AMD EPYC).", "r²SCAN+rVV10 single point, 2 runs (70 atoms, 12 k-points, spin-polarised): 20 to 24 s each on 16 vCPUs (AMD EPYC).", "r²SCAN+rVV10 relaxation, 5 runs (70 atoms): from 25 s (72 k-points, 2 steps) to 65 s (12 k-points, 15 steps) on 16 vCPUs (AMD EPYC), summing to 3.5 min.", "r²SCAN+rVV10 single point with band energies, 2 runs (70 atoms, 16 k-points): 25 s (bands at 22 k-points) and 39 s (bands at 66 k-points) on 16 vCPUs.", "Together these used 89 vCPU-minutes."]}}